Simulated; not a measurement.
{"formula": "BaZnSe2", "space_group": "Pnma", "property": "orbital make-up of the electronic states", "method": {"name": "r²SCAN+rVV10, with Löwdin's projections of the states", "program": "our DFT code", "known_error": "In our tests on 61 crystals, our DFT code and VASP agreed within 0.05 eV on a centre and 1 point on a share nine times in ten, but another choice of orbitals often changes a share by 10 to 60% of itself, and typically moves a centre by 0.1 eV, or by 0.3 for an early metal's d and 0.7 for a metal's p."}, "notes": ["Our DFT code projects the states on free atoms' orbitals, made orthogonal by Löwdin's method, and our own script averages over energy, so counts and shares are approximate.", "A shell's centre is the mean energy of the middle 80% of its filled states, over all its element's atoms, and its marks are the means around their 10% and 90% points. Its count includes its share of the bonds, so a formally empty shell has one too.", "In our tests against measurement (in arXiv:1505.05245 and arXiv:2007.11150), r²SCAN put the d states of Zn and Cd 1.6 to 3.2 eV too high.", "Energies are from the valence-band top, and states are counted down to −17 eV. A shell may have gaps between its marks, so its centre is a mean and needn't be a level. Weight in a distant band can pull a mark far out, and the centre too.", "The shares of the highest filled and the lowest empty state are means over any states that are degenerate with them. Those within 0.3 eV can differ, since a flatter band nearby can outweigh that state.", "The rest of the states lies in shells that aren't named, such as most elements' outer s, or in no orbital, as between the atoms. Most metals' empty p shells aren't projected on, so their neighbours' counts and shares take in part of that weight.", "The empty d shell of Ba is projected on for the shares, and not for the counts.", "The d shell of Ba is wide enough to take in part of the neighbours' states, so its weight in the filled states can be too high.", "These states are calculated without spin–orbit coupling, which would split Ba 5p and Se 4p.", "The remaining notes are on the crystal's structure and ground state.", "The gap in r²SCAN+rVV10 is typically 20 to 30% too narrow, by our tests."], "values": {"filled_shells": {"Ba 5p": {"electrons_per_atom": 6.0, "centre_eV": -12.26, "lower_mark_eV": -13.0, "upper_mark_eV": -11.3}, "Zn 3d": {"electrons_per_atom": 10.0, "centre_eV": -6.28, "lower_mark_eV": -6.4, "upper_mark_eV": -6.1}, "Se 4p": {"electrons_per_atom": 5.3, "centre_eV": -1.65, "lower_mark_eV": -4.1, "upper_mark_eV": -0.4}}, "shares_within_0.3_eV_of_the_valence_band_top_percent": {"Se 4p": 88, "Ba 5d": 7, "Zn 3d": 2, "the rest": 3}, "shares_within_0.3_eV_of_the_conduction_band_bottom_percent": {"Ba 5d": 61, "Se 4p": 6, "the rest": 32}, "shares_of_the_highest_filled_state_percent": {"Se 4p": 88, "Ba 5d": 6, "Zn 3d": 2, "the rest": 4}, "shares_of_the_lowest_empty_state_percent": {"Ba 5d": 64, "Se 4p": 5, "the rest": 30}}, "structure": {"cell": {"a": 7.191, "b": 4.206, "c": 15.316}, "sites": [["Ba", "4c", 0.0472, 0.25, 0.1557], ["Zn", "4c", 0.3903, 0.25, 0.9366], ["Se", "4c", 0.2246, 0.25, 0.5193], ["Se", "4c", 0.272, 0.25, 0.7935]], "relaxed_in": "r²SCAN+rVV10", "starting_structure": "a calculated one from the Alexandria database"}, "ground_state": {"method": "r²SCAN+rVV10", "program": "our DFT code", "energy_above_hull_meV_per_atom": 67, "magnetic_order": "none"}, "notes_on_the_results": {"notes": ["The highest energy at which Ba 5p holds most of the states is −11.71 eV, and the next band begins 0.20 eV above that."]}, "run_times": {"this_property": ["Our DFT code, r²SCAN+rVV10 single point with density of states, 2 runs (16 atoms, 72 k-points, 416-point k-mesh for the density of states): 45 to 52 s each on 16 vCPUs (AMD EPYC).", "Of these, the runs added for the analysis of the shells (methods run: r²SCAN+rVV10) used 14 vCPU-minutes.", "Of these, the runs added for the analysis of the band edges (methods run: r²SCAN+rVV10) used 12 vCPU-minutes.", "A calculation may also rest on runs that weren't added for it."]}}